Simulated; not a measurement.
{"formula": "CuZnF5", "space_group": "C2/c", "property": "orbital make-up of the electronic states", "method": {"name": "r²SCAN, with Löwdin's projections of the states", "program": "our DFT code", "known_error": "In our tests on 61 crystals, our DFT code and VASP agreed within 0.05 eV on a centre and 1 point on a share nine times in ten, but another choice of orbitals often changes a share by 10 to 60% of itself, and typically moves a centre by 0.1 eV, or by 0.3 for an early metal's d and 0.7 for a metal's p."}, "notes": ["Our DFT code projects the states on free atoms' orbitals, made orthogonal by Löwdin's method, and our own script averages over energy, so counts and shares are approximate.", "A shell's centre is the mean energy of the middle 80% of its filled states, over all its element's atoms, and its marks are the means around their 10% and 90% points. Its count includes its share of the bonds, so a formally empty shell has one too.", "What a shell has below the lowest energy that is counted, as in the 2s bands of N, O and F, is left out, so its count can be short.", "In our tests against measurement (in arXiv:1505.05245 and arXiv:2007.11150), r²SCAN put the d states of Zn and Cd 1.6 to 3.2 eV too high.", "Energies are from the valence-band top, and states are counted down to −12 eV, or −17 for Zn 3d. A shell may have gaps between its marks, so its centre is a mean and needn't be a level. Weight in a distant band can pull a mark far out, and the centre too.", "The shares of the highest filled and the lowest empty state are means over any states that are degenerate with them. Those within 0.3 eV can differ, since a flatter band nearby can outweigh that state.", "The rest of the states lies in shells that aren't named, such as most elements' outer s, or in no orbital, as between the atoms. Most metals' empty p shells aren't projected on, so their neighbours' counts and shares take in part of that weight.", "The remaining notes are on the crystal's structure and ground state.", "r²SCAN can choose the wrong magnetic order, or give one to a crystal that really has none."], "caution": "The crystal's structure or ground state is in some doubt; see the notes after the results.", "structure": {"cell": {"a": 8.291, "b": 6.092, "c": 8.312, "beta": 128.44}, "sites": [["Cu", "4c", 0.25, 0.25, 0], ["Zn", "4e", 0, 0.2206, 0.25], ["F", "4e", 0, 0.8438, 0.25], ["F", "8f", 0.1381, 0.2036, 0.1349], ["F", "8f", 0.3086, 0.0519, 0.5327]], "relaxed_in": "r²SCAN", "starting_structure": "a calculated one from the Alexandria database"}, "values": {"filled_shells": {"Cu 3d": {"electrons_per_atom": 8.7, "centre_eV": -3.71, "lower_mark_eV": -6.1, "upper_mark_eV": -1.3}, "Zn 3d": {"electrons_per_atom": 9.9, "centre_eV": -3.37, "lower_mark_eV": -4.9, "upper_mark_eV": -1.3}, "F 2p": {"electrons_per_atom": 5.7, "centre_eV": -2.69, "lower_mark_eV": -5.5, "upper_mark_eV": -1.0}}, "shares_within_0.3_eV_of_the_valence_band_top_percent": {"F 2p": 61, "Zn 3d": 20, "Cu 3d": 17, "the rest": 2}, "shares_within_0.3_eV_of_the_conduction_band_bottom_percent": {"Cu 3d": 60, "F 2p": 36, "Zn 3d": 1, "the rest": 3}, "shares_of_the_highest_filled_state_percent": {"F 2p": 61, "Zn 3d": 21, "Cu 3d": 16, "the rest": 2}, "shares_of_the_lowest_empty_state_percent": {"Cu 3d": 63, "F 2p": 32, "Zn 3d": 1, "the rest": 4}}, "ground_state": {"method": "r²SCAN", "program": "our DFT code", "energy_above_hull_meV_per_atom": 41, "magnetic_order": "antiferromagnetic"}, "notes_on_the_results": {"notes": ["The remaining notes are on the crystal's structure and ground state.", "The crystal's relaxation moved far from the starting structure.", "In its magnetic order, a distortion strains the crystal by up to 1.2% and shifts atoms by up to 0.09 Å, which is averaged out in the structure that is given.", "Without a U, the gap in r²SCAN of a compound with moments on an open d shell can be several times too narrow."]}, "run_times": {"this_property": ["Our DFT code, r²SCAN single point with density of states (28 atoms, 60 k-points, 648-point k-mesh for the density of states, spin-polarised): 3.1 min on 16 vCPUs (AMD EPYC)."]}}